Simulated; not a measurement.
{"formula": "GeS", "space_group": "P4/m", "property": "relaxed structure and formation energy", "method": {"name": "r²SCAN+rVV10", "program": "dft", "known_error": "On crystals of molecules or chains in our tests, it missed measured formation enthalpies by 0.07 eV per atom and volumes by 3% on average. Its competing phases and elements may have used any of our builds. Put on one zero, their energies agreed within 0.13 meV per atom in nine of ten, but about one magnetic run in fifty ended in another state."}, "notes": ["A learned potential took the relaxation's first steps, and DFT finished it. No distortion of lower symmetry was looked for, except any that an order of spins or orbitals brings, so the crystal may be unstable against one.", "The hull is built from a list of measured and predicted phases of these elements, in the same method. Most of those were relaxed by a learned potential and then loosely by DFT, which in a few left the potential's cell as it was.", "A label such as Ge1 counts that element's sites, in the structure's order.", "The formation energy is relative to diamond Ge and orthorhombic S₈.", "The gap in r²SCAN+rVV10 is typically 20 to 30% too narrow, by our tests."], "structure": {"cell": {"a": 10.759, "c": 3.466}, "sites": [["Ge", "4j", 0.0785, 0.1887, 0], ["Ge", "4k", 0.2095, 0.5946, 0.5], ["S", "4j", 0.2827, 0.2963, 0], ["S", "4k", 0.0051, 0.3184, 0.5]], "relaxed_in": "r²SCAN+rVV10", "before_relaxation": {"source": "a calculated one from the Alexandria database", "space_group": "P4/m", "cell": {"a": 11.297, "c": 3.516}, "sites": [["Ge", "4j", 0.0762, 0.1846, 0], ["Ge", "4k", 0.2009, 0.6106, 0.5], ["S", "4j", 0.2723, 0.2859, 0], ["S", "4k", 0.0063, 0.3107, 0.5]]}}, "values": {"formation_energy_eV_per_atom": -0.195, "energy_above_hull_meV_per_atom": 105, "cohesive_energy_eV_per_atom": 3.76, "band_gap_eV": 1.14, "gap_is_direct": false, "least_direct_gap_eV": 1.29, "density_g_per_cm3": 3.47, "volume_Å3_per_atom": 25.07, "magnetic_order": "none", "dimensions_of_bonding": 1, "is_polar": false, "nearest_neighbours_Å": {"Ge–S": 2.36}, "neighbours": {"Ge1": "3 S (2 at 2.36 and 1 at 2.48 Å) [GeS₃ trigonal pyramid]", "Ge2": "3 S (2 at 2.37 and 1 at 2.49 Å) [GeS₃ trigonal pyramid]", "S1": "3 Ge (2 at 2.37 and 1 at 2.48 Å)", "S2": "3 Ge (2 at 2.36 and 1 at 2.49 Å)"}, "shortest_distances_of_other_pairs_Å": {"Ge–Ge": 3.11}, "lowest_mixture_of_other_formulas": [{"formula": "GeS2", "space_group": "I-42d", "share_of_atoms": 0.75, "formation_energy_eV_per_atom": -0.399, "structure_is_from": "the Materials Project"}, {"formula": "Ge", "share_of_atoms": 0.25}], "energy_above_that_mixture_meV_per_atom": 105}, "measured": ["Measured on GeS (Pnma): band gap 1.6 eV.", "Measured on GeS (orthorhombic): band gap 1.6 eV (indirect).", "Measured on GeS (orthorhombic distorted rocksalt, Pnma): band gap 1.7 eV.", "Measured on GeS (Pnma): cohesive energy 715 kJ/mol (heats of formation).", "Measured on GeS (amorphous): density 3.31 g/cm³.", "Measured on GeS (amorphous): density 3.31 g/cm³ (red-brown form, specific gravity).", "Measured on GeS (orthorhombic, Pnma): formation enthalpy -69 kJ/mol.", "Measured on GeS (orthorhombic, Pnma): formation enthalpy -69 kJ/mol, or -0.358 eV/atom.", "Measured on GeS (Pnma): smallest direct gap 1.7 eV (single crystal, 20 K, photoreflectance).", "Measured on GeS (Pnma): smallest direct gap 1.59 eV (single crystal, 295 K, photoreflectance).", "Measured on GeS (Pnma): smallest direct gap 1.6 eV (single crystal, room-temperature absorption).", "Measured on GeS (Pnma): volume 20.54 Å³/atom (diffraction).", "Measured on GeS (Pnma): volume 20.48 Å³/atom (diffraction)."], "notes_on_the_results": {"notes": ["Through its 3 S, each Ge shares corners with 6 Ge (Ge–S–Ge 94 to 122°).", "The strongest bonds, judged by their lengths, form chains, and the shortest contact between those is Ge–S at 3.70 Å.", "Another structure of this formula, a measured one (COD 2107064) in space group Pnma, whose strongest bonds, judged by their lengths, form layers, lies 85 meV per atom below the crystal. That structure has a formation energy of −0.280 eV per atom and 21.1 Å³ per atom, and is listed with 8 atoms in its primitive cell. On its own mesh of k-points, that structure's gap is 1.3 eV in r²SCAN+rVV10.", "No moments survive from a start with parallel spins.", "The band gap is indirect, from a point near k = (0.5, 0, 0.05) to a point near k = (0, 0, 0.36). The least direct gap lies at a point near k = (0, 0, 0.36). Here k is in the reciprocal axes of the conventional cell."]}, "run_times": {"relaxation_and_ground_state": ["The learned potential PET-MAD, first guess at the structure, which DFT may not use (16 atoms): 18 s on 4 vCPUs (AMD EPYC).", "r²SCAN+rVV10 single point (16 atoms, 20 k-points, spin-polarised): 14 s on 4 vCPUs (AMD EPYC).", "r²SCAN+rVV10 relaxation, 2 runs (16 atoms): 8 s (108 k-points, 2 steps) and 15 s (20 k-points, 9 steps) on 16 vCPUs (AMD EPYC).", "r²SCAN+rVV10 single point with band energies, 3 runs (16 atoms, 32 k-points): from 6 s (bands at 24 k-points) to 10 s (bands at 46 k-points) on 16 vCPUs (AMD EPYC), summing to 25 s.", "Together these used 15 vCPU-minutes."]}}